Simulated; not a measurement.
{"formula": "Fe0.25Mn0.75Si", "space_group": "P2_13", "property": "random alloy", "of": {"alloy": "Fe1-xMnxSi", "x": 0.75}, "method": {"name": "r²SCAN on a special quasirandom cell of 64 atoms, at 0 K and without the entropy of mixing", "program": "The DFT code, and icet 4.0 for the arrangement", "known_error": "We have no test on such alloys, and in our tests on eight alloys of two metals, the mixing energy missed the measured or fitted one by 17 meV per atom on average, and by 48 in Cu–Au."}, "notes": ["In our tests on metals, r²SCAN made strong magnets' moments 14% too large on average, and gave moments to many that have no magnetic order, which can also shift a mixing energy.", "r²SCAN puts the magnetic metals Cr, Fe and Co too low in energy beside many of their compounds, so one that has been made can seem unstable, most of all where that element is among its competing phases. In our tests, the formation energies of CoSb, Co₂P, Zr₂Co, HfCo₂, FeGe, FeSi and Cr₃Si lay about 0.1 to 0.2 eV per atom above measured ones, but those of Pt's alloys with Cr or Fe (CrPt₃, FePt, FePt₃ and Fe₃Pt) lay about as far below."], "values": {"mixing_energy_meV_per_atom": 3.7, "interaction_parameter_eV_per_shared_site": 0.039, "formation_energy_eV_per_atom": -0.314, "net_spin_moment_μB_per_atom": 0.9, "mean_sizes_of_spin_moments_in_atomic_spheres_μB": {"Fe": 1.43, "Mn": 2.13, "Si": 0.11}, "density_g_per_cm3": 5.97, "volume_Å3_per_atom": 11.58, "volume_above_vegards_law_percent": -0.2}, "structure": {"cell": {"a": 4.525}, "sites": [[{"Fe": 0.25, "Mn": 0.75}, "4a", 0.111, 0.111, 0.111], ["Si", "4a", 0.4045, 0.4045, 0.4045]], "relaxed_in": "r²SCAN", "starting_structure": "one between the relaxed FeSi and MnSi, both begun in the structure of FeSi, which is a calculated one from the Materials Project"}, "ground_state": {"method": "r²SCAN", "program": "dft", "energy_above_hull_meV_per_atom": 23}, "notes_on_the_results": {"notes": ["Among measured and predicted phases the hull is of Mn5Si3 (P6_3/mcm), FeSi2 (Cmce) and MnSi (P2_13), and lies 19 meV per atom below the end members in this structure, from which the mixing energy is taken.", "The mixing energy takes the end members on the cell's own k-points, and would be 3.6 meV per atom with them on their usual meshes. In our tests on small cells of metals, the k-points left errors of up to 4 meV per atom in the mixing energy.", "The cell's spins were started in the ferromagnetic order that was found for MnSi. Another cell, which was started in FeSi's order, gave a mixing energy of 27.6 meV per atom, at x = 0.75. No other start was tried, so a lower state may exist, and a real alloy's spins may be disordered. The mixing energy is taken from each end member's own lowest state, which for FeSi is antiferromagnetic.", "The structure is the supercell's average, in FeSi's symmetry, and the atoms lie up to 0.08 Å from its sites. A learned potential took the relaxation's first steps, and DFT finished it.", "The formation energy is relative to ferromagnetic bcc Fe, antiferromagnetic δ-Mn (lower in r²SCAN than its usual form) and diamond Si.", "Another structure of this formula, one from OQMD in space group R3, lies 2 meV per atom below the crystal, which counts as a tie, and has nearly the same volume."]}, "run_times": {"this_property": ["r²SCAN single point, 11 runs: from 7 s (8 atoms, 5×5×5 k-mesh, spin-polarised) to 62 s (16 atoms, 216 k-points, spin-polarised, light settings) on 4 vCPUs, summing to 3.3 min.", "r²SCAN single point, 12 runs (spin-polarised): from 11 s (8 atoms, 500 k-points, light settings) to 45 s (16 atoms, 216 k-points, light settings) on 16 vCPUs (AMD EPYC), summing to 4.4 min.", "r²SCAN relaxation, 4 runs (8 atoms): from 12 s (432 k-points, spin-polarised, 5 steps) to 61 s (250 k-points, spin-polarised, 7 steps) on 4 vCPUs, summing to 2.3 min.", "r²SCAN relaxation, 6 runs (spin-polarised): from 19 s (8 atoms, 250 k-points, 7 steps) to 40 s (8 atoms, 1,024 k-points, 2 steps) on 16 vCPUs, summing to 2.9 min.", "r²SCAN single point (16 atoms, 432 k-points, spin-polarised, light settings): 3.2 min on 16 vCPUs (AMD EPYC).", "r²SCAN single point with band energies (16 atoms, 512 k-points, bands at 372 k-points, spin-polarised): 83 s on 16 vCPUs (AMD EPYC).", "The learned potential PET-OMat, first guess at the structure, which DFT may not use (8 atoms): 8 s on 4 vCPUs (AMD EPYC).", "r²SCAN single point, 6 runs (8 atoms): from 5 s (5×5×5 k-mesh, spin-polarised) to 62 s (1,152 k-points, spin-polarised) on 4 vCPUs (AMD EPYC), summing to 1.9 min.", "r²SCAN single point, 17 runs (spin-polarised): from 8 s (16 atoms, 6×6×6 k-mesh, light settings) to 7.3 min (64 atoms, 144 k-points) on 16 vCPUs (AMD EPYC), summing to 19 min.", "r²SCAN relaxation, 5 runs (spin-polarised): from 9 s (8 atoms, 432 k-points, 6 steps) to 9.6 min (64 atoms, 4×4×4 k-mesh, 6 steps) on 16 vCPUs (AMD EPYC), summing to 17 min.", "r²SCAN single point with band energies (8 atoms, 1,024 k-points, bands at 121 k-points, spin-polarised): 9 s on 16 vCPUs (AMD EPYC).", "The learned potential PET-OMat, relaxations of the shaken end members, with the choice of their supercell, 2 runs (64 atoms): 15 s each on 4 vCPUs (AMD EPYC).", "icet and the learned potential PET-OMat, search for a special quasirandom structure, and its relaxation to start DFT from, 2 runs (64 atoms): 18 to 24 s each on 4 vCPUs.", "r²SCAN relaxation, unconverged (64 atoms, 4×4×4 k-mesh, spin-polarised, 6 steps): 15 min on 16 vCPUs (AMD EPYC).", "Together these used 17 vCPU-hours.", "Its runs, timed or not, include those on its pure end members."]}}